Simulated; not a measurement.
{"formula": "Li4CoPdO6", "space_group": "C2", "property": "relaxed structure and formation energy", "method": {"name": "r²SCAN+U (U = 2.3 eV on Co)", "program": "dft", "known_error": "On oxides and halides with a U in our tests, it missed measured formation enthalpies by 0.03 eV per atom and volumes by 1% on average. Its competing phases and elements may have used any of our builds. Put on one zero, their energies agreed within 0.13 meV per atom in nine of ten, but about one magnetic run in fifty ended in another state."}, "notes": ["A learned potential took the relaxation's first steps, and DFT finished it. No distortion of lower symmetry was looked for, except any that an order of spins or orbitals brings, so the crystal may be unstable against one.", "The hull is built from a list of measured and predicted phases of these elements, in the same method. Most of those were relaxed by a learned potential and then loosely by DFT, which in a few left the potential's cell as it was.", "The energies of the metals with a U, and of O₂, F₂ and Cl₂, each have a shift that is fitted to measured formation enthalpies.", "A label such as Li1 counts that element's sites, in the structure's order.", "The formation energy is relative to bcc Li, Co's fitted energy, fcc Pd (ferromagnetic in r²SCAN, unlike the real metal; the moments lower that metal by about 10 meV per Pd atom) and O₂'s fitted energy.", "Our list of phases has no other structure of this formula, so none was compared.", "Its gap is called direct or indirect in the zone of the magnetic cell, which is twice as large as the crystal's primitive cell and folds its bands.", "In our tests on oxides, the gap in r²SCAN with a U missed measured ones by 0.5 eV on average, and was about as often too wide as too narrow.", "r²SCAN+U can choose the wrong magnetic order, or give one to a crystal that really has none."], "caution": "Some of these results are doubtful; see the notes after them.", "structure": {"cell": {"a": 4.976, "b": 8.659, "c": 5.019, "beta": 109.54}, "sites": [["Li", "2a", 0, 0, 0], ["Li", "2a", 0, 0.3276, 0], ["Li", "2a", 0, 0.6722, 0], ["Li", "2b", 0, 0.1653, 0.5], ["Co", "2b", 0, 0.8328, 0.5], ["Pd", "2b", 0, 0.4998, 0.5], ["O", "4c", 0.223, 0.6742, 0.7312], ["O", "4c", 0.2371, 0.8372, 0.2746], ["O", "4c", 0.2399, 0.9851, 0.7291]], "relaxed_in": "r²SCAN+U (U = 2.3 eV on Co)", "before_relaxation": {"source": "a calculated one from the Open Quantum Materials Database", "space_group": "C2", "cell": {"a": 5.042, "b": 8.72, "c": 5.041, "beta": 109.63}, "sites": [["Li", "2a", 0, 0, 0], ["Li", "2a", 0, 0.3208, 0], ["Li", "2a", 0, 0.6592, 0], ["Li", "2b", 0, 0.1601, 0.5], ["Co", "2b", 0, 0.8281, 0.5], ["Pd", "2b", 0, 0.4933, 0.5], ["O", "4c", 0.2307, 0.6634, 0.7385], ["O", "4c", 0.24, 0.8328, 0.2646], ["O", "4c", 0.249, 0.9834, 0.7365]]}}, "values": {"formation_energy_eV_per_atom": -1.591, "energy_above_hull_meV_per_atom": 9, "band_gap_eV": 1.45, "gap_is_direct": false, "least_direct_gap_eV": 1.51, "density_g_per_cm3": 4.71, "volume_Å3_per_atom": 8.49, "magnetic_order": "antiferromagnetic", "kind_of_order_is_decided_in_this_method": true, "net_moment_μB_per_formula_unit": 0.0, "dimensions_of_bonding": 3, "is_polar": true, "nearest_neighbours_Å": {"Co–O": 1.89, "Pd–O": 2.0, "Li–O": 2.01}, "neighbours": {"Li1, Li2 and Li3": "6 O at 2.01 to 2.23 Å [LiO₆ octahedron, uneven bonds, angles 81 to 100°]", "Li4": "6 O (2 at 2.05, 2 at 2.07 and 2 at 2.08 Å) [LiO₆ octahedron, angles 82 to 96°]", "Co": "6 O (4 at 1.89 and 2 at 1.90 Å) [CoO₆ octahedron]", "Pd": "6 O at 2.00 Å [PdO₆ octahedron, angles 82 to 94°]", "O1, O2 and O3": "1 Co at 1.89 to 1.90 Å, 1 Pd at 2.00 Å and 4 Li at 2.01 to 2.23 Å"}, "shortest_distances_of_other_pairs_Å": {"Li–Li": 2.83, "Li–Co": 2.87, "Li–Pd": 2.87, "Co–Pd": 2.88}, "lowest_mixture_of_other_formulas": [{"formula": "Li2CoO3", "space_group": "C2/m", "share_of_atoms": 0.5, "formation_energy_eV_per_atom": -1.682, "structure_is_from": "the Materials Project"}, {"formula": "Li2PdO3", "space_group": "C2/m", "share_of_atoms": 0.5, "formation_energy_eV_per_atom": -1.517, "structure_is_from": "the Materials Project"}], "energy_above_that_mixture_meV_per_atom": 9}, "notes_on_the_results": {"notes": ["The lowest orders that were compared lie within 1 meV per magnetic atom of each other, so in this method the crystal would order only below about 10 K, if at all, unless other pairs of spins couple more strongly.", "Through their 6 O, Li1 to Li3 each share edges with 8 Li, 2 Co and 2 Pd, and corners with 2 Li (Li–O–Li 171 to 172°), 2 Co and 2 Pd. Through its 6 O, Li4 shares edges with 6 Li, 3 Co and 3 Pd, and corners with 6 Li (Li–O–Li 171 to 172°). Through its 6 O, Co shares edges with 9 Li and 3 Pd, and corners with 6 Li. Through its 6 O, Pd shares edges with 9 Li and 3 Co, and corners with 6 Li.", "Occupations of the d shells' natural orbitals, out of 1 for each spin, with U = 2.3 eV on Co: Co, majority 1.00 × 3, 0.55 × 2 and minority 1.00, 0.99, 0.41, 0.40, 0.18.", "The electrons with a U may settle in several states, and this is the lowest that a search found in this cell."]}, "run_times": {"relaxation_and_ground_state": ["The learned potential PET-OMat, first guess at the structure, which DFT may not use (12 atoms): 10 s on 4 vCPUs (AMD EPYC).", "r²SCAN+U single point, 13 runs: from 13 s (12 atoms, 100 k-points, light settings) to 44 s (24 atoms, 48 k-points, spin-polarised, light settings) on 4 vCPUs (Intel Xeon), summing to 5.5 min.", "r²SCAN+U single point, 15 runs (spin-polarised): from 9 s (24 atoms, 32 k-points, light settings) to 63 s (24 atoms, 256 k-points) on 16 vCPUs, summing to 6.4 min.", "r²SCAN+U relaxation, 3 runs (12 atoms, spin-polarised, 7 steps): from 17 s (180 k-points) to 35 s (192 k-points) on 16 vCPUs (Intel Xeon), summing to 82 s.", "r²SCAN+U search for the lowest filling of the orbitals, 2 runs (spin-polarised, light settings): 38 s (24 atoms, 18 k-points) and 85 s (12 atoms, 3×3×3 k-mesh) on 4 vCPUs (Intel Xeon).", "r²SCAN+U single point with band energies, 3 runs (24 atoms, 256 k-points, spin-polarised): from 58 s (bands at 187 k-points) to 1.7 min (bands at 30 k-points) on 16 vCPUs, summing to 4.2 min.", "Together these used 3.7 vCPU-hours."]}}